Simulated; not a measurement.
{"formula": "Rb2TeF6", "space_group": "I4/m", "property": "refractive index and optical absorption", "method": {"name": "r²SCAN by independent particles, moved to HSE06's gap, without excitons, local fields, phonons or spin–orbit coupling", "program": "dft", "known_error": "In our tests on 54 crystals with direct gaps over 1.2 eV, it missed the refractive index measured below the gap by 3% on average, while Abbe numbers were about a quarter too high, and absorption near the edge was often only half the measured."}, "notes": ["The onsets rest on HSE06's gap, which is too narrow in such halides, and leave out excitons, which lower a real edge and so take back part of that error. In our tests on five, that gap lay from 1.5 eV under the measured edge of absorption to 0.3 above it.", "Coordinates of k are in the reciprocal axes of the conventional cell.", "The remaining notes are on the crystal's structure and ground state.", "The gap of a halide in r²SCAN is typically 25 to 35% too narrow, by our tests.", "With spin–orbit coupling a gap in r²SCAN is usually too narrow, so it needn't be nearer the real one than the gap without."], "caution": "Some of these results are doubtful; see the notes after them.", "values": {"refractive_index_at_long_wavelengths": 1.54, "electronic_permittivity": 2.38, "refractive_index_at_589_nm": 1.57, "birefringence_at_long_wavelengths": 0.005, "birefringence_at_589_nm": 0.006, "abbe_number": 30, "onset_of_direct_absorption_at_1_per_μm_eV": 5.53, "onset_above_band_gap_eV": 0.07, "onset_of_direct_absorption_at_10_per_μm_eV": 5.54, "direct_absorption_at_589_nm_per_μm": 0, "efficiency_of_an_ideal_solar_cell_0.5_μm_thick_by_direct_absorption_percent": 0.0}, "structure": {"cell": {"a": 6.318, "c": 9.347}, "sites": [["Rb", "4d", 0, 0.5, 0.25], ["Te", "2a", 0, 0, 0], ["F", "4e", 0, 0, 0.2231], ["F", "8h", 0.1613, 0.286, 0]], "relaxed_in": "r²SCAN", "starting_structure": "a calculated one from the Open Quantum Materials Database"}, "ground_state": {"method": "r²SCAN", "program": "dft", "energy_above_hull_meV_per_atom": 82, "magnetic_order": "none"}, "notes_on_the_results": {"notes": ["Every transition is moved up by 0.87 eV, which makes the least direct gap 5.53 eV, as in HSE06. The band gap in HSE06 is 5.45 eV, and without phonons nothing is absorbed between the two.", "The transition across r²SCAN's least direct gap, at the zone-boundary point k = (0.5, 0, 0.5), is allowed: its Kane energy 2|p|²/m is 1.45 eV, as a mean over polarisations (1.2 across c and 2.0 along c).", "Up to 13 eV, the mean ε₂, smoothed by 0.1 eV, has peaks of 6.5 at 6.0 eV, 2.5 at 8.9 eV and 6.3 at 9.9 eV.", "Spin–orbit coupling, which is left out, narrows the least direct gap by 0.25 eV, and may move the onsets by as much.", "The remaining notes are on the crystal's structure and ground state.", "The crystal's relaxation moved far from the starting structure."]}, "run_times": {"this_property": ["HSE06 single point with band energies (9 atoms, 3×3×3 k-mesh, bands at 5 k-points): 13 s on 16 vCPUs (Intel Xeon).", "r²SCAN single point with independent-particle optics (9 atoms, 5×5×5 k-mesh, 75 bands, k·p interpolation between the k-points): 38 s on 4 vCPUs (Intel Xeon).", "r²SCAN single point with independent-particle optics (9 atoms, 5×5×5 k-mesh, 1 k-point for the optics, 22 empty bands): 16 s on 4 vCPUs (Intel Xeon).", "Together these used 7.1 vCPU-minutes."]}}